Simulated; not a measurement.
{"formula": "Pt2InGa3", "space_group": "Pmc2_1", "property": "electric field gradients and quadrupole couplings", "method": {"name": "r²SCAN", "program": "dft", "known_error": "These runs use's own PAW data, which differ from the ground state's."}, "notes": ["The gradients are for atoms at rest. Vzz is the tensor's principal value of largest size. A coupling is the size of eQVzz/h, for the isotope's tabulated quadrupole moment Q (Stone, IAEA, INDC(NDS)-0833, 2021). A site's number counts its element's sites in the structure's order.", "Spin–orbit coupling is left out, which can move the gradients at and beside Pt and In. In our tests it moved some heavy elements' by next to nothing, and Bi's in Bi₂Se₃ by over half."], "caution": "Some of these results are doubtful; see the notes after them.", "values": {"sites": {"Pt1": {"Vzz_1e21_V_per_m2": -20.7, "asymmetry": 0.29, "Vzz_axis": "towards a neighbouring Ga"}, "Pt2": {"Vzz_1e21_V_per_m2": -14.9, "asymmetry": 0.32, "Vzz_axis": "towards a neighbouring Ga"}, "In": {"Vzz_1e21_V_per_m2": 4.01, "asymmetry": 0.34, "isotope": "115In", "quadrupole_coupling_size_MHz": 74.9, "highest_NQR_line_MHz": 12.4}, "Ga1": {"Vzz_1e21_V_per_m2": -5.04, "asymmetry": 0.2, "isotope": "69Ga", "quadrupole_coupling_size_MHz": 20.8, "highest_NQR_line_MHz": 10.5}, "Ga2": {"Vzz_1e21_V_per_m2": 1.84, "asymmetry": 0.56, "isotope": "69Ga", "quadrupole_coupling_size_MHz": 7.59, "highest_NQR_line_MHz": 3.99}, "Ga3": {"Vzz_1e21_V_per_m2": -2.36, "asymmetry": 0.18, "isotope": "69Ga", "quadrupole_coupling_size_MHz": 9.78, "highest_NQR_line_MHz": 4.91}}}, "structure": {"cell": {"a": 3.76, "b": 8.239, "c": 6.582}, "sites": [["Pt", "2a", 0, 0.0994, 0], ["Pt", "2b", 0.5, 0.39, 0.4797], ["In", "2a", 0, 0.4031, 0.7915], ["Ga", "2a", 0, 0.1913, 0.3804], ["Ga", "2b", 0.5, 0.09, 0.6837], ["Ga", "2b", 0.5, 0.3016, 0.1016]], "relaxed_in": "r²SCAN", "starting_structure": "a calculated one from the Alexandria database"}, "ground_state": {"method": "r²SCAN", "program": "dft", "energy_above_hull_meV_per_atom": 103, "magnetic_order": "none"}, "notes_on_the_results": {"notes": ["At Pt2, a coarser mesh of k-points changes the gradient by 7%.", "By Löwdin's projections in the DFT code, Pt1's d orbitals hold 8.96 electrons, and dxy + dx²−y² − (dxz + dyz)/2 − dz² is +0.05, with z along the axis of Vzz; Pt2's d orbitals hold 9.00 electrons, and dxy + dx²−y² − (dxz + dyz)/2 − dz² is +0.05, with z along the axis of Vzz. These counts move charge from anions to cations, so they compare only between sites with like neighbours, and to about 0.03 electron. A positive imbalance makes Vzz more positive, but uneven p orbitals, which aren't counted, often outweigh it.", "The gradient at Pt1 and Pt2 is what is left of large parts that cancel.", "At In, Ga1, Ga2 and Ga3, a coarser mesh of k-points may change the gradient by up to a quarter, or by 0.04 × 10²¹ V/m² where it is small.", "We haven't compared a gradient at Pt1 and Pt2 with measurement, so the known error doesn't cover it."]}, "run_times": {"this_property": ["r²SCAN single point with electric field gradients (12 atoms, 936 k-points): 2.6 min on 4 vCPUs (Intel Xeon).", "r²SCAN single point with electric field gradients on a coarser k-mesh as a check (12 atoms, 440 k-points): 2.0 min on 4 vCPUs (Intel Xeon).", "r²SCAN single point (12 atoms, 440 k-points): 46 s on 16 vCPUs (Intel Xeon).", "Together these used 31 vCPU-minutes."]}}